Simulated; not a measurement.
{"material": "amorphous As₂₈Sb₈Te₄₀Se₂₄", "nominal_atomic_percent": {"As": 28.0, "Sb": 8.0, "Se": 24.0, "Te": 40.0}, "how_its_cells_were_made": "A learned potential (a NEP) cooled 6 melts of about 100 atoms (starting temperature 1200 K) at 0.7 K/ps, under 0.3 GPa, and another, PET-MAD, annealed them. VASP, in r²SCAN+rVV10 without spin, then relaxed each glass's atoms and volume at 0 K. The melts were cooled under a load, which was chosen to bring six trial glasses near their measured densities. So fast a quench leaves more disorder than a real glass has, and the composition may really crystallise or unmix.", "cells": 6, "density": {"method": "The volume that VASP's r²SCAN+rVV10 gave after the learned potential's quench.", "known_error": "It was about 4% under the measured density in 32 chalcogenide glasses and films.", "g_per_cm3": 5.23}, "thermal_conductivity": {"method": "Calculated by the harmonic theory of Allen and Feldman, in r²SCAN+rVV10 without spin, by our plane-wave PAW DFT code. That relaxed each cell's atoms again at its volume, to 0.003 eV/Å, and found its force constants by perturbation theory, at 300 eV and Γ. They were interpolated to 4×4×4 wavevectors, with the long-ranged forces of the Born charges. Those forces are left out in cells 3 and 6, where the filled and empty levels at that k-point, which may be a defect's, lie within 0.5 eV, and the levels there are smeared by 0.05 eV. A mode's diffusivity sums its couplings to the others by the heat flux, and we gave that sum's delta function a Gaussian's standard deviation of 0.3 to 0.32 meV, which is four spacings of the lower half of the modes. The modes have Bose–Einstein statistics, and the structure is frozen at every temperature. Anharmonicity, the long free paths of sound waves, any electrons' heat and a film's interfaces are left out.", "known_error": "It usually reads low, and it failed its check on changes. For about 35 chalcogenide glasses and films at room temperature, it gave a median of about 0.75 of the measured value, and 0.6 to 1.15 for eight in ten. Most bulk selenides read about 0.7, as did Ge₂Sb₂Te₅, the best-measured film, while one laboratory's films and two Te-rich glasses mostly read high. It followed the changes among bulk Ge–Ga–Se glasses, but among like tellurides it did worse than assuming none. Other temperatures are unchecked, and many such glasses soften or crystallise below 600 K.", "numerical_tests": "In tests on about ten chalcogenide cells, another k-point moved the value at 300 K by up to 4%, and the recommended 500 eV by about 1% at most. Leaving out the Born charges' forces lowered it by 2 to 6%. VASP's force constants, with our own sum, gave 7% more in one cell. Twice the atoms moved GeSe₂'s by −1 ± 3%.", "cautions": ["Some of these results are doubtful; see the notes after them."], "at_300_k_w_per_m_k": 0.137, "its_standard_error_over_the_cells": 0.004, "by_cell_at_300_k_w_per_m_k": {"1": 0.132, "2": 0.135, "3": 0.137, "4": 0.154, "5": 0.132, "6": 0.129}, "thermal_diffusivity_at_300_k_mm2_per_s": 0.109, "by_temperature_w_per_m_k": {"100 K": 0.128, "150 K": 0.133, "200 K": 0.135, "250 K": 0.136, "300 K": 0.137, "400 K": 0.137, "500 K": 0.137, "600 K": 0.138}, "notes_on_the_results": {"cautions": ["In cells 4 and 5, some interpolated modes away from Γ are imaginary, and are left out.", "In cell 4, halving or doubling the Gaussian changes the value at 100 K by 11%."]}}, "minimum_thermal_conductivity": {"method": "Cahill and Pohl's formula, for comparison, with the speeds of sound from Voigt's averages of VASP's r²SCAN+rVV10 elastic constants. For those a learned potential proposed how the ions follow a strain.", "known_error": "It reads high. For about 35 chalcogenides, the value at 300 K was a median 1.3 times the measured one, and 1.1 to 2.1 for eight in ten. Such cells' Young's moduli average about 14% under the measured ones, so the speeds are probably a little low.", "longitudinal_and_transverse_speeds_km_per_s": [2.21, 1.17], "at_300_k_w_per_m_k": 0.25, "at_high_temperature_w_per_m_k": 0.25}, "thermodynamics": {"method": "Our harmonic sums over the same r²SCAN+rVV10 modes of our DFT code, at constant volume.", "known_error": "They weren't checked against measurements. They leave out anharmonicity, expansion, the glass transition and the configurational entropy.", "heat_capacity_j_per_g_k": {"100 K": 0.192, "150 K": 0.218, "200 K": 0.23, "250 K": 0.236, "300 K": 0.239, "400 K": 0.243, "500 K": 0.245, "600 K": 0.245}, "vibrational_entropy_at_300_k_j_per_k_and_mole_of_atoms": 46.2, "zero_point_energy_mev_per_atom": 21.3}, "vibrations": {"method": "Our sums over the same harmonic r²SCAN+rVV10 modes and Allen–Feldman diffusivities of our DFT code, with the cells pooled. A participation ratio is 1 where all atoms share a mode's energy equally.", "known_error": "They weren't checked against measurements. In four cells of various glasses, VASP's wavenumbers agreed within about 5 cm⁻¹ (root mean square). So small a cell describes the lowest band poorly, and overstates a localised mode's participation ratio.", "columns": ["per cent of the modes", "their mean diffusivity in mm²/s", "per cent of the conductivity at 300 K", "their mean participation ratio at Γ", "per cent of the infrared intensity at Γ, by the Born charges of cells 1, 2, 4 and 5"], "by_wavenumber_per_cm": {"0 to 20": [3.4, 0.47, 15.0, 0.4, 0.8], "20 to 40": [11.3, 0.259, 27.7, 0.46, 3.6], "40 to 60": [14.3, 0.178, 23.9, 0.45, 5.1], "60 to 80": [13.5, 0.125, 15.8, 0.43, 7.6], "80 to 100": [10.6, 0.082, 8.1, 0.36, 7.6], "100 to 120": [7.0, 0.045, 2.9, 0.22, 7.5], "120 to 140": [3.7, 0.024, 0.8, 0.12, 10.0], "140 to 160": [5.1, 0.024, 1.1, 0.1, 13.0], "160 to 180": [6.4, 0.024, 1.4, 0.11, 11.0], "180 to 200": [7.7, 0.023, 1.5, 0.11, 11.6], "200 to 220": [7.1, 0.016, 1.0, 0.1, 10.2], "220 to 240": [4.9, 0.01, 0.4, 0.07, 6.7], "240 to 260": [3.9, 0.008, 0.3, 0.06, 3.7], "260 to 280": [1.1, 0.002, 0.0, 0.04, 1.7], "280 to 300": [0.1, 0.0, 0.0, 0.03, 0.0]}}, "dielectric_response": {"method": "Perturbation theory in r²SCAN+rVV10 by our DFT code, on one shifted k-point, with the ions' part from the harmonic modes at Γ. One soft mode can dominate that part in a cell, so these are medians over cells 1, 2, 4 and 5.", "known_error": "These weren't checked against measurements, and defect levels in a quenched cell's gap can inflate them. In 99 chalcogenide cells the electronic constant was a median 6% above that of a method in VASP, and the static one 9%. In cells 1, 2, 4 and 5, the program warned that the k-points may be too few for this response.", "electronic_dielectric_constant": 14.0, "static_dielectric_constant": 26.1, "mean_born_charges_e": {"As": 1.35, "Sb": 3.1, "Se": -1.64, "Te": -0.6}}, "run_times": ["r²SCAN+rVV10 relaxation, perturbation theory with a field and Allen–Feldman sums in our DFT code, 4 runs (100 atoms): 1,118 to 3,063 s each on 16 vCPUs (AMD EPYC).", "r²SCAN+rVV10 relaxation, perturbation theory and Allen–Feldman sums in our DFT code, 2 runs (100 atoms): 989 to 2,724 s each on 16 vCPUs (AMD EPYC)."]}